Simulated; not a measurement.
{"series": "Guests on N's site in GaN (P6_3mc)", "what_changes": "the guest", "about": "These values are gathered from the members' own records, and the series may have further members that aren't given here. A pair of members is compared in the methods that have both. The methods disagree on it if two put it in opposite orders, each by more than any stated margin, and it's otherwise too close to tell if one is within that margin. Signs are counted likewise. A percentage is null where the mean size is within the margin. Agreement between methods doesn't show that they're right.", "quantities": [{"quantity": "the donor level, at which it stops being positive, in eV below the conduction-band bottom", "methods_and_checks": ["Each member is one guest atom in a supercell at one k-point, corrected for the cell's size, and usually by a larger cell in r²SCAN, which in narrow gaps has four. With VASP its structures were searched for in PBEsol and relaxed in r²SCAN, with rVV10 where that is named. The hybrids HSE06 and DD-RSH-CAM, in our DFT code, start mainly from those and from each other's, and r²SCAN's levels are set against HSE06's band edges, so the three aren't independent. Spin–orbit coupling is left out. Where an element has several sites, members may be on different ones. A value that isn't settled is left out, and the members' own records have further doubts. On 104 measured levels r²SCAN was 14% of the gap off on average, which passed our mark. It missed on 3d metals on a site and in Ge. On 105 measured levels HSE06 was 13% of the gap off on average, which passed our mark. It missed on 3d metals on a site, on interstitials and in Ge. On 98 measured levels DD-RSH-CAM was 16% of the gap off on average, which passed our mark. It missed on 3d metals on a site, on interstitials, in Ge, on single acceptors, on interstitial hydrogen and on 3d metals. The tests of the method as it's run here weren't blind: the calculation, and our rules for which values count, were refined after results on those cases had been seen, though nothing was fitted to them. In earlier blind tests against measurement, all three passed our mark on hydrogen and missed it on single donors, and r²SCAN passed it on 3d metals and missed it on single acceptors. A level in the gap is never negative, so the tally of signs says nothing here."], "members": [{"member": "H", "note": "It is (+2/0) in each method.", "r²SCAN": 1.04, "HSE06": 0.93, "DD-RSH-CAM": 0.92}, {"member": "B", "note": "It is (+4/0) in each method.", "r²SCAN": 2.06, "HSE06": 1.92, "DD-RSH-CAM": 1.88}, {"member": "C", "note": "None was found in r²SCAN.", "HSE06": 3.02, "DD-RSH-CAM": 3.05}, {"member": "O", "note": "A hydrogen-like model gives it in each method.", "r²SCAN": 0.03, "HSE06": 0.03, "DD-RSH-CAM": 0.03}, {"member": "F", "note": "It is (+2/0) in each method.", "r²SCAN": 0.56, "HSE06": 0.49, "DD-RSH-CAM": 0.56}, {"member": "S", "note": "A hydrogen-like model gives it in each method.", "r²SCAN": 0.03, "HSE06": 0.03, "DD-RSH-CAM": 0.03}, {"member": "Cl", "note": "A hydrogen-like model gives it in each method.", "r²SCAN": 0.03, "HSE06": 0.03, "DD-RSH-CAM": 0.03}, {"member": "As", "note": "It has no larger supercell.", "r²SCAN": 2.41, "HSE06": 2.58, "DD-RSH-CAM": 2.64}, {"member": "Se", "note": "A hydrogen-like model gives it in each method.", "r²SCAN": 0.03, "HSE06": 0.03, "DD-RSH-CAM": 0.03}, {"member": "Br", "note": "A hydrogen-like model gives it in each method.", "r²SCAN": 0.03, "HSE06": 0.03, "DD-RSH-CAM": 0.03}], "agreement": {"margin": 0.05, "all methods": {"on_each_member's_sign": {"agree": 5, "disagree": 0, "too_close_to_tell": 5}, "on_each_pair's_order": {"agree": 35, "disagree": 0, "too_close_to_tell": 10}}, "DD-RSH-CAM against HSE06": {"on_each_member's_sign": {"agree": 5, "disagree": 0, "too_close_to_tell": 5}, "on_each_pair's_order": {"agree": 35, "disagree": 0, "too_close_to_tell": 10}, "mean_difference": 0.011, "mean_absolute_difference_as_percent_of_the_mean_size": 2.3, "mean_absolute_difference_in_changes_between_members_as_percent_of_their_mean_size": 2.8}, "r²SCAN against HSE06": {"on_each_member's_sign": {"agree": 4, "disagree": 0, "too_close_to_tell": 5}, "on_each_pair's_order": {"agree": 26, "disagree": 0, "too_close_to_tell": 10}, "mean_difference": 0.0167, "mean_absolute_difference_as_percent_of_the_mean_size": 8.1, "mean_absolute_difference_in_changes_between_members_as_percent_of_their_mean_size": 9.4}}}, {"quantity": "the acceptor level, at which it turns negative, in eV above the valence-band top", "methods_and_checks": ["Each member is one guest atom in a supercell at one k-point, corrected for the cell's size, and usually by a larger cell in r²SCAN, which in narrow gaps has four. With VASP its structures were searched for in PBEsol and relaxed in r²SCAN, with rVV10 where that is named. The hybrids HSE06 and DD-RSH-CAM, in our DFT code, start mainly from those and from each other's, and r²SCAN's levels are set against HSE06's band edges, so the three aren't independent. Spin–orbit coupling is left out. Where an element has several sites, members may be on different ones. A value that isn't settled is left out, and the members' own records have further doubts. On 104 measured levels r²SCAN was 14% of the gap off on average, which passed our mark. It missed on 3d metals on a site and in Ge. On 105 measured levels HSE06 was 13% of the gap off on average, which passed our mark. It missed on 3d metals on a site, on interstitials and in Ge. On 98 measured levels DD-RSH-CAM was 16% of the gap off on average, which passed our mark. It missed on 3d metals on a site, on interstitials, in Ge, on single acceptors, on interstitial hydrogen and on 3d metals. The tests of the method as it's run here weren't blind: the calculation, and our rules for which values count, were refined after results on those cases had been seen, though nothing was fitted to them. In earlier blind tests against measurement, all three passed our mark on hydrogen and missed it on single donors, and r²SCAN passed it on 3d metals and missed it on single acceptors. A level in the gap is never negative, so the tally of signs says nothing here."], "members": [{"member": "H", "note": "None was found in each method."}, {"member": "B", "r²SCAN": 1.79, "HSE06": 1.74, "DD-RSH-CAM": 2.17}, {"member": "C", "r²SCAN": 0.98, "HSE06": 0.79, "DD-RSH-CAM": 1.2}, {"member": "O", "note": "None was found in each method."}, {"member": "F", "note": "None is counted, though there may be one, in each method."}, {"member": "Si", "note": "It was also given starting structures that our other runs suggested, which other members may have lacked.", "r²SCAN": 1.83, "HSE06": 1.74, "DD-RSH-CAM": 2.14}, {"member": "S", "note": "None is counted, though there may be one, in each method."}, {"member": "Cl", "note": "None is counted, though there may be one, in each method."}, {"member": "As", "note": "None was found in each method. It has no larger supercell."}, {"member": "Se", "note": "None is counted, though there may be one, in each method."}, {"member": "Br", "note": "None is counted, though there may be one, in each method."}], "agreement": {"margin": 0.05, "all methods": {"on_each_member's_sign": {"agree": 3, "disagree": 0}, "on_each_pair's_order": {"agree": 2, "disagree": 0, "too_close_to_tell": 1}}, "HSE06 against r²SCAN": {"on_each_member's_sign": {"agree": 3, "disagree": 0}, "on_each_pair's_order": {"agree": 2, "disagree": 0, "too_close_to_tell": 1}, "mean_difference": -0.11, "mean_absolute_difference_as_percent_of_the_mean_size": 7.2, "mean_absolute_difference_in_changes_between_members_as_percent_of_their_mean_size": 16.5}, "DD-RSH-CAM against r²SCAN": {"on_each_member's_sign": {"agree": 3, "disagree": 0}, "on_each_pair's_order": {"agree": 2, "disagree": 0, "too_close_to_tell": 1}, "mean_difference": 0.303, "mean_absolute_difference_as_percent_of_the_mean_size": 19.8, "mean_absolute_difference_in_changes_between_members_as_percent_of_their_mean_size": 18.8}}}, {"quantity": "formation energy from the elements at 0 K, with the Fermi level in mid-gap, in eV", "methods_and_checks": ["The guest comes from its element at 0 K, and any atom that it replaces returns to its own, so no compound limits their chemical potentials. The Fermi level is in the middle of HSE06's gap, and each method has its own lowest charge there. The elements have r²SCAN's structures and magnetic orders in each method, but for weak moments and moves worth under 0.05 eV, and any change that r²SCAN found in a larger supercell is added in each. Unless it's noted otherwise, the r²SCAN and rev-vdW-DF2 values are VASP's, shifted by our DFT code's difference from it on single points in r²SCAN. The HSE06 value comes from the same code and supercells as its levels, with no dispersion forces. The rev-vdW-DF2 value comes from single points in VASP on r²SCAN's structures and spins, at each charge within 0.5 eV of the lowest in r²SCAN. HSE06's and rev-vdW-DF2's formation energies haven't been checked against measurements."], "members": [{"member": "H", "r²SCAN": 3.04, "HSE06": 2.86, "rev-vdW-DF2": 2.94}, {"member": "B", "r²SCAN": 5.16, "HSE06": 5.3, "rev-vdW-DF2": 5.06}, {"member": "C", "r²SCAN": 3.25, "HSE06": 3.18, "rev-vdW-DF2": 3.15}, {"member": "O", "r²SCAN": -2.49, "HSE06": -2.46, "rev-vdW-DF2": -2.45}, {"member": "F", "r²SCAN": -1.55, "HSE06": -1.54, "rev-vdW-DF2": -1.4}, {"member": "Si", "note": "It was also given starting structures that our other runs suggested, which other members may have lacked.", "r²SCAN": 6.08, "rev-vdW-DF2": 5.9}, {"member": "S", "note": "The shift of VASP's values is 0.21 eV downwards.", "r²SCAN": 0.59, "HSE06": 0.46, "rev-vdW-DF2": 0.73}, {"member": "Cl", "note": "The shift of VASP's values is 0.26 eV downwards.", "r²SCAN": 1.36, "HSE06": 1.38, "rev-vdW-DF2": 1.42}, {"member": "As", "note": "It has no larger supercell.", "r²SCAN": 3.64, "HSE06": 3.53, "rev-vdW-DF2": 3.77}, {"member": "Se", "note": "The shift of VASP's values is 0.20 eV downwards.", "r²SCAN": 1.81, "HSE06": 1.64, "rev-vdW-DF2": 2.03}, {"member": "Br", "note": "The shift of VASP's values is 0.24 eV downwards.", "r²SCAN": 2.78, "HSE06": 2.65, "rev-vdW-DF2": 2.92}], "agreement": {"margin": 0.1, "all methods": {"on_each_member's_sign": {"agree": 11, "disagree": 0}, "on_each_pair's_order": {"agree": 54, "disagree": 0, "too_close_to_tell": 1}}, "rev-vdW-DF2 against r²SCAN": {"on_each_member's_sign": {"agree": 11, "disagree": 0}, "on_each_pair's_order": {"agree": 54, "disagree": 0, "too_close_to_tell": 1}, "mean_difference": 0.0364, "mean_absolute_difference_as_percent_of_the_mean_size": 4.3, "mean_absolute_difference_in_changes_between_members_as_percent_of_their_mean_size": 5.1}, "HSE06 against r²SCAN": {"on_each_member's_sign": {"agree": 10, "disagree": 0}, "on_each_pair's_order": {"agree": 45, "disagree": 0}, "mean_difference": -0.059, "mean_absolute_difference_as_percent_of_the_mean_size": 3.9, "mean_absolute_difference_in_changes_between_members_as_percent_of_their_mean_size": 4.4}}}, {"quantity": "its charge with the Fermi level in mid-gap", "methods_and_checks": ["Each member is one guest atom in a supercell at one k-point, corrected for the cell's size, and usually by a larger cell in r²SCAN, which in narrow gaps has four. With VASP its structures were searched for in PBEsol and relaxed in r²SCAN, with rVV10 where that is named. The hybrids HSE06 and DD-RSH-CAM, in our DFT code, start mainly from those and from each other's, and r²SCAN's levels are set against HSE06's band edges, so the three aren't independent. Spin–orbit coupling is left out. Where an element has several sites, members may be on different ones. A value that isn't settled is left out, and the members' own records have further doubts. On 104 measured levels r²SCAN was 14% of the gap off on average, which passed our mark. It missed on 3d metals on a site and in Ge. On 105 measured levels HSE06 was 13% of the gap off on average, which passed our mark. It missed on 3d metals on a site, on interstitials and in Ge. On 98 measured levels DD-RSH-CAM was 16% of the gap off on average, which passed our mark. It missed on 3d metals on a site, on interstitials, in Ge, on single acceptors, on interstitial hydrogen and on 3d metals. The tests of the method as it's run here weren't blind: the calculation, and our rules for which values count, were refined after results on those cases had been seen, though nothing was fitted to them. In earlier blind tests against measurement, all three passed our mark on hydrogen and missed it on single donors, and r²SCAN passed it on 3d metals and missed it on single acceptors. In the tallies, a charge of 0 or two equal charges count as too close to tell."], "members": [{"member": "H", "r²SCAN": 2.0, "HSE06": 2.0, "DD-RSH-CAM": 2.0}, {"member": "B", "r²SCAN": 0.0, "HSE06": 0.0, "DD-RSH-CAM": 0.0}, {"member": "C", "r²SCAN": -1.0, "HSE06": -1.0, "DD-RSH-CAM": -1.0}, {"member": "O", "r²SCAN": 1.0, "HSE06": 1.0, "DD-RSH-CAM": 1.0}, {"member": "F", "r²SCAN": 2.0, "HSE06": 2.0, "DD-RSH-CAM": 2.0}, {"member": "Si", "note": "It was also given starting structures that our other runs suggested, which other members may have lacked.", "r²SCAN": 0.0}, {"member": "S", "r²SCAN": 1.0, "HSE06": 1.0, "DD-RSH-CAM": 1.0}, {"member": "Cl", "r²SCAN": 2.0, "HSE06": 2.0, "DD-RSH-CAM": 2.0}, {"member": "As", "note": "It has no larger supercell.", "r²SCAN": 0.0, "HSE06": 0.0, "DD-RSH-CAM": 0.0}, {"member": "Se", "r²SCAN": 1.0, "HSE06": 1.0, "DD-RSH-CAM": 1.0}, {"member": "Br", "r²SCAN": 2.0, "HSE06": 2.0, "DD-RSH-CAM": 2.0}], "agreement": {"all methods": {"on_each_member's_sign": {"agree": 8, "disagree": 0, "too_close_to_tell": 2}, "on_each_pair's_order": {"agree": 35, "disagree": 0, "too_close_to_tell": 10}}, "HSE06 against r²SCAN": {"on_each_member's_sign": {"agree": 8, "disagree": 0, "too_close_to_tell": 2}, "on_each_pair's_order": {"agree": 35, "disagree": 0, "too_close_to_tell": 10}, "mean_difference": 0.0, "mean_absolute_difference_as_percent_of_the_mean_size": 0.0, "mean_absolute_difference_in_changes_between_members_as_percent_of_their_mean_size": 0.0}, "DD-RSH-CAM against r²SCAN": {"on_each_member's_sign": {"agree": 8, "disagree": 0, "too_close_to_tell": 2}, "on_each_pair's_order": {"agree": 35, "disagree": 0, "too_close_to_tell": 10}, "mean_difference": 0.0, "mean_absolute_difference_as_percent_of_the_mean_size": 0.0, "mean_absolute_difference_in_changes_between_members_as_percent_of_their_mean_size": 0.0}}}, {"quantity": "the distance from the guest to its nearest atom at that charge, in Å", "methods_and_checks": ["It is VASP's, in the first supercell, after a search in PBEsol, and wasn't checked against measurement. Each functional relaxes from the last one's structure, and stops once it's predicted to gain under 8 meV more (16 in r²SCAN, after its first step), so distances may be a few hundredths of an Å off its own minimum, or still the last one's."], "members": [{"member": "H", "r²SCAN": 2.06}, {"member": "B", "r²SCAN": 2.0}, {"member": "C", "r²SCAN": 1.92}, {"member": "O", "r²SCAN": 2.02}, {"member": "F", "r²SCAN": 2.18}, {"member": "Si", "note": "It was also given starting structures that our other runs suggested, which other members may have lacked.", "r²SCAN": 2.2}, {"member": "S", "r²SCAN": 2.23}, {"member": "Cl", "r²SCAN": 2.34}, {"member": "As", "note": "It has no larger supercell.", "r²SCAN": 2.23}, {"member": "Se", "r²SCAN": 2.29}, {"member": "Br", "r²SCAN": 2.39}]}]}